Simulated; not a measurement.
{"material": "AlN with Li on 8.33% of the cation sites and Si on 16.7% of the cation sites, stress-free", "wanted": "its permittivity, stiffness and piezoelectric constants", "series": ["AlN with 4 Li on cation sites and 8 X on cation sites, in a cell of 48 formula units, stress-free: the element X changes", "AlN with n Li on cation sites and 2n Si on cation sites, in a cell of 48 formula units, stress-free: the number n changes"], "method": "Plane-wave PAW DFT in our DFT code, at 0 K, in a neutral periodic cell of 48 formula units, Al36Si8Li4N48, with a smooth cutoff centred at 570 eV (510 in HSE06). Structures were searched with the learned potential PET-MAD, and relaxed on the forces of r²SCAN+rVV10. The cations are in one fixed quasi-random arrangement. The cell's a and c are relaxed, and it keeps its hexagonal shape. Values in r²SCAN, PBEsol, LDA and HSE06 are each relaxed again in that functional, on its own lattice. Gaps are between the last filled and the first empty level on four k-points that include Γ, after a search for lower electronic states. Optical permittivities and Born charges are by perturbation theory, on k-points that our DFT code refines. The ions' harmonic response, the stiffness and the Berry phases are by finite differences on the k-point (¼, ¼, ¼), and in HSE06 on those four points.", "definitions": "Permittivities are relative and at fixed strain, stiffnesses are at fixed field, and piezoelectric constants are the proper ones. All are those of one domain, with no part from moving walls, hopping defects or a change of phase. Axis 3 is c, from a cation to the anion that it bonds along c, and the tensors are averaged about it. d33f = e33/C33 and e31f = e31 − e33·C13/C33 are a clamped film's, kt² = e33²/(e33² + ε₀·ε33·C33), and the sound speed is the longitudinal one at open circuit. The effective polar frequency is that at which one vibration with all the Born charges' strength would give the ions' part of the permittivity. The shifts are means along axis 3, for a field or a strain along it, and linearity is tested only there. Coordinations are Hoppe's effective ones.", "known_errors": ["Mean errors of r²SCAN+rVV10 against measurements at room temperature, with marks that were set beforehand: undoped wurtzites' stiffness, 5% on 15 values (mark 10%); undoped wurtzites' piezoelectric constants, 17% on 6 values (mark 20%); undoped wurtzites' static permittivity, 8% on 5 values (mark 15%); AlScN's stiffness, 5% on 14 values (mark 10%) and 8% on 6 changes with doping (mark 50%); AlScN's piezoelectric constants e, 10% on 11 values (mark 20%) and 22% on 2 changes with doping (mark 50%); AlScN's piezoelectric constants d, 13% on 7 values (mark 30%); d33 in wurtzite alloys other than AlScN, 57% on 4 values (mark 30%), which misses; their gain in d33, 37% on 6 changes with doping (mark 50%); AlN alloys' coupling, 36% on 7 values (mark 30%) and 65% on 2 changes with doping (mark 50%), which misses; AlN alloys' sound speed, 6% on 5 values (mark 7%) and 20% on 3 changes with doping (mark 50%); AlN alloys' static permittivity, 19% on 8 values (mark 20%); wurtzites' optical permittivity, 12% on 11 values (mark 10%) and 37% on 5 changes with doping (mark 50%), which misses.", "For AlN and its alloys alone, the sizes were off by these amounts: static permittivity −35 to +15% (9 values); constants e −13 to +24% (14 values); constants d −22 to +28% (9 values); coupling −4 to +94% (7 values); stiffness −16 to +14% (19 values); optical permittivity −6 to −3% (3 values).", "Most alloys' measured values are films' or resonators', and laboratories differ by up to about half, so that error may not all be the method's. Strained films, GaN's piezoelectric constants and hosts other than AlN, GaN and ZnO weren't checked against measurements.", "Against denser k-meshes, in three alloys, the semilocal permittivities, stiffnesses and e33 moved by 0.2% at most, and the shears' e by under 2%.", "In 8 polar cells VASP, along our DFT code's patterns of shifts, differed on average by 12.6% in the ions' part of ε33, 1.2% in e33 and 0.3% in C33.", "In 12 nitride alloys, the standard deviation between two or three quasi-random arrangements was 0 to 8% in e33, 1 to 12% in d33f and 0 to 5% in ε33."], "phases": {"wurtzite": {"static_permittivity_33": {"r²SCAN+rVV10": 9.15, "r²SCAN": 9.17, "PBEsol": 9.81, "LDA": 9.57, "HSE06": 9.14}, "static_permittivity_11": {"r²SCAN+rVV10": 8.13, "r²SCAN": 8.15, "PBEsol": 8.67, "LDA": 8.47, "HSE06": 8.09}, "optical_permittivity_33": {"r²SCAN+rVV10": 4.39, "r²SCAN": 4.38, "PBEsol": 4.79, "LDA": 4.7, "HSE06": 4.3}, "optical_permittivity_11": {"r²SCAN+rVV10": 4.23, "r²SCAN": 4.21, "PBEsol": 4.59, "LDA": 4.5, "HSE06": 4.15}, "e33_C_per_m2": {"r²SCAN+rVV10": 1.39, "r²SCAN": 1.33, "PBEsol": 1.46, "LDA": 1.53, "HSE06": 1.4}, "e31_C_per_m2": {"r²SCAN+rVV10": -0.51, "r²SCAN": -0.49, "PBEsol": -0.55, "LDA": -0.58, "HSE06": -0.52}, "e15_C_per_m2": {"r²SCAN+rVV10": -0.29, "r²SCAN": -0.27, "PBEsol": -0.32, "LDA": -0.34, "HSE06": -0.3}, "d33_pm_per_V": {"r²SCAN+rVV10": 4.8, "r²SCAN": 4.6, "PBEsol": 5.6, "LDA": 5.7, "HSE06": 4.9}, "d31_pm_per_V": {"r²SCAN+rVV10": -1.9, "r²SCAN": -1.8, "PBEsol": -2.3, "LDA": -2.3, "HSE06": -2.0}, "d15_pm_per_V": {"r²SCAN+rVV10": -2.5, "r²SCAN": -2.3, "PBEsol": -3.1, "LDA": -3.1, "HSE06": -2.6}, "d33f_pm_per_V": {"r²SCAN+rVV10": 3.75, "r²SCAN": 3.61, "PBEsol": 4.31, "LDA": 4.32, "HSE06": 3.81}, "e31f_C_per_m2": {"r²SCAN+rVV10": -0.88, "r²SCAN": -0.84, "PBEsol": -0.97, "LDA": -1.02, "HSE06": -0.9}, "thickness_coupling_kt2_percent": {"r²SCAN+rVV10": 6.0, "r²SCAN": 5.6, "PBEsol": 6.8, "LDA": 7.2, "HSE06": 6.2}, "C33_GPa": {"r²SCAN+rVV10": 370, "r²SCAN": 368, "PBEsol": 340, "LDA": 356, "HSE06": 366}, "C11_GPa": {"r²SCAN+rVV10": 382, "r²SCAN": 380, "PBEsol": 353, "LDA": 371, "HSE06": 381}, "C12_GPa": {"r²SCAN+rVV10": 127, "r²SCAN": 124, "PBEsol": 123, "LDA": 130, "HSE06": 127}, "C13_GPa": {"r²SCAN+rVV10": 98, "r²SCAN": 95, "PBEsol": 97, "LDA": 103, "HSE06": 99}, "C44_GPa": {"r²SCAN+rVV10": 116, "r²SCAN": 117, "PBEsol": 105, "LDA": 110, "HSE06": 117}, "sound_speed_along_c_km_per_s": {"r²SCAN+rVV10": 11.05, "r²SCAN": 11.03, "PBEsol": 10.67, "LDA": 10.82, "HSE06": 11.0}, "gap_eV": {"r²SCAN+rVV10": 3.04, "r²SCAN": 3.04, "PBEsol": 2.4, "LDA": 2.66, "HSE06": 3.84}, "lattice_constants_A": {"r²SCAN+rVV10": [3.082, 4.947], "r²SCAN": [3.087, 4.955], "PBEsol": [3.091, 4.958], "LDA": [3.067, 4.918], "HSE06": [3.083, 4.943]}, "what_explains_them_in_r²SCAN+rVV10": {"c_over_a": 1.605, "mean_u": 0.3803, "least_and_most_buckling_of_a_column_A": [0.42, 0.74], "volume_per_cation_site_A3": 20.35, "density_g_per_cm3": 3.223, "by_element": {"Al": {"coordination": 3.9, "bond_A": 1.879, "bader_charge_e": 2.5, "born_charge_11_33_e": [2.56, 2.71], "shift_against_N_pm_per_MV_per_cm": 0.21, "shift_against_N_pm_per_percent_of_strain": 0.92}, "Si": {"coordination": 3.9, "bond_A": 1.767, "bader_charge_e": 3.15, "born_charge_11_33_e": [3.12, 3.15], "shift_against_N_pm_per_MV_per_cm": 0.16, "shift_against_N_pm_per_percent_of_strain": 0.65}, "Li": {"coordination": 3.9, "bond_A": 1.993, "bader_charge_e": 0.87, "born_charge_11_33_e": [0.87, 0.96], "shift_against_N_pm_per_MV_per_cm": 0.22, "shift_against_N_pm_per_percent_of_strain": 0.82}, "N": {"coordination": 3.8, "bond_A": 1.86, "bader_charge_e": -2.47, "born_charge_11_33_e": [-2.51, -2.63]}}, "largest_shear_stress_that_the_held_shape_leaves_GPa": 0.6, "effective_polar_frequency_11_33_per_cm": [661, 627], "ions'_part_of_the_permittivity_33": {"linear": 4.75, "between fields of ±1 MV/cm": 4.75}, "with_the_ions_clamped": {"e33_C_per_m2": -0.44, "C33_GPa": 493}, "ions'_part_of_e33_C_per_m2": {"linear": 1.82, "between strains of ±0.5%": 1.82}}}}, "changes": {"from": "AlN, stress-free", "the wurtzite phase's static permittivity along c": {"r²SCAN+rVV10": 0.0, "r²SCAN": 0.0, "PBEsol": 0.02, "LDA": 0.04, "HSE06": -0.01, "methods_agree_on_the_sign": "too close to tell"}, "the wurtzite phase's e33, in C/m²": {"r²SCAN+rVV10": -0.12, "r²SCAN": -0.13, "PBEsol": -0.13, "LDA": -0.11, "HSE06": -0.13, "methods_agree_on_the_sign": "yes"}, "the wurtzite phase's d33 with its plane clamped, in pm/V": {"r²SCAN+rVV10": -0.17, "r²SCAN": -0.2, "PBEsol": -0.17, "LDA": -0.11, "HSE06": -0.21, "methods_agree_on_the_sign": "yes"}, "the wurtzite phase's thickness coupling kt², in %": {"r²SCAN+rVV10": -0.8, "r²SCAN": -0.8, "PBEsol": -0.8, "LDA": -0.7, "HSE06": -0.9, "methods_agree_on_the_sign": "yes"}, "the wurtzite phase's C33, in GPa": {"r²SCAN+rVV10": -14, "r²SCAN": -16, "PBEsol": -14, "LDA": -15, "HSE06": -15, "methods_agree_on_the_sign": "yes"}}, "r²SCAN+rVV10_structure_of_the_wurtzite_phase": {"cell_A": [[9.247, 0.0, 0.0], [0.0, 10.678, 0.0], [0.0, 0.0, 9.894]], "fractional_positions": {"Al": "0.9987 0.0004 0.0030; 0.1671 0.2516 0.9994; 0.0026 0.1669 0.2528; 0.1720 0.4184 0.2500; 0.0015 0.9989 0.5020; 0.1682 0.2484 0.5075; 0.0022 0.1675 0.7493; 0.1676 0.4143 0.7466; 0.0015 0.5025 0.9988; 0.9967 0.6707 0.2476; 0.1672 0.9130 0.2457; 0.0035 0.5043 0.4987; 0.1719 0.7454 0.5047; 0.0032 0.6712 0.7487; 0.1704 0.9149 0.7434; 0.3317 0.1672 0.2458; 0.4987 0.4223 0.2475; 0.4982 0.2488 0.5041; 0.3285 0.5040 0.0003; 0.4962 0.7455 0.0084; 0.4989 0.9098 0.2473; 0.4994 0.7448 0.5040; 0.4971 0.9178 0.7430; 0.8368 0.2538 0.0014; 0.6680 0.1707 0.2487; 0.6647 0.0005 0.5001; 0.8342 0.2488 0.5010; 0.6658 0.1684 0.7475; 0.8338 0.4172 0.7489; 0.6687 0.4999 0.0025; 0.8266 0.7493 0.0058; 0.8332 0.9123 0.2491; 0.6633 0.5030 0.4971; 0.8314 0.7479 0.5004; 0.6608 0.6687 0.7456; 0.8297 0.9164 0.7467", "Si": "0.1727 0.7471 0.0058; 0.3371 0.0025 0.0038; 0.4956 0.2469 0.0012; 0.3341 0.9983 0.5017; 0.5002 0.4097 0.7445; 0.3366 0.5003 0.5042; 0.6625 0.0019 0.0037; 0.8322 0.4177 0.2500", "Li": "0.3324 0.1671 0.7466; 0.3392 0.6646 0.2476; 0.3331 0.6699 0.7447; 0.6644 0.6687 0.2529", "N": "0.9996 0.0027 0.1917; 0.1652 0.2504 0.1920; 0.0012 0.1667 0.4418; 0.1778 0.4195 0.4446; 0.9987 0.0003 0.6941; 0.1575 0.2530 0.6903; 0.9993 0.1657 0.9428; 0.1653 0.4171 0.9380; 0.9917 0.4942 0.1940; 0.1562 0.7544 0.1778; 0.0024 0.6686 0.4375; 0.1779 0.9203 0.4382; 0.9983 0.5026 0.6889; 0.1560 0.7561 0.6872; 0.0086 0.6752 0.9439; 0.1803 0.9172 0.9449; 0.3328 0.0016 0.1807; 0.5012 0.2495 0.1799; 0.3344 0.1571 0.4397; 0.4909 0.4167 0.4400; 0.3327 0.9945 0.6746; 0.5109 0.2586 0.6901; 0.3410 0.1616 0.9573; 0.4988 0.4030 0.9311; 0.3343 0.4867 0.1821; 0.5024 0.7580 0.1860; 0.3338 0.6532 0.4576; 0.4907 0.9231 0.4395; 0.3449 0.4799 0.6822; 0.5079 0.7586 0.6908; 0.3237 0.6709 0.9492; 0.4992 0.9319 0.9431; 0.6674 0.0061 0.1809; 0.8370 0.2578 0.1941; 0.6650 0.1685 0.4373; 0.8347 0.4159 0.4313; 0.6657 0.0048 0.6899; 0.8326 0.2503 0.6919; 0.6582 0.1648 0.9481; 0.8348 0.4177 0.9387; 0.6761 0.4804 0.1891; 0.8400 0.7546 0.1873; 0.6673 0.6654 0.4552; 0.8322 0.9186 0.4408; 0.6572 0.4926 0.6939; 0.8332 0.7499 0.6951; 0.6637 0.6631 0.9384; 0.8182 0.9254 0.9429"}}, "run_times": ["one phase's search with PET-MAD, and its r²SCAN+rVV10 relaxations in our DFT code, 2 runs (96 atoms): 152 to 162 s each on 8 vCPUs (AMD EPYC).", "r²SCAN+rVV10 relaxations and responses to fields and strains, for 1 phase, in our DFT code (96 atoms): 916 s on 16 vCPUs (Intel Xeon).", "the phases relaxed again in r²SCAN, in our DFT code, with steps from PET-MAD (96 atoms): 74 s on 8 vCPUs (Intel Xeon).", "r²SCAN relaxations and responses to fields and strains, for 1 phase, in our DFT code (96 atoms): 642 s on 16 vCPUs (AMD EPYC).", "the phases relaxed again in PBEsol, in our DFT code, with steps from PET-MAD (96 atoms): 25 s on 8 vCPUs (AMD EPYC).", "PBEsol relaxations and responses to fields and strains, for 1 phase, in our DFT code (96 atoms): 495 s on 16 vCPUs (Intel Xeon).", "the phases relaxed again in LDA, in our DFT code, with steps from PET-MAD (96 atoms): 44 s on 8 vCPUs (Intel Xeon).", "LDA relaxations and responses to fields and strains, for 1 phase, in our DFT code (96 atoms): 402 s on 16 vCPUs (AMD EPYC).", "HSE06 relaxations and responses to fields and strains, for 1 phase, in our DFT code (96 atoms): 112 s on one H100."]}